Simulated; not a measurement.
{"formula": "La4Ti3O12", "space_group": "P-1", "property": "relaxed structure and formation energy", "method": {"name": "r²SCAN", "program": "dft", "known_error": "On oxides and halides in our tests, it missed measured formation enthalpies by 0.07 eV per atom and volumes by 1% on average. Its competing phases and elements may have used any of our builds. Put on one zero, their energies agreed within 0.13 meV per atom in nine of ten, but about one magnetic run in fifty ended in another state."}, "notes": ["The hull is built from a list of measured and predicted phases of these elements, in the same method. Most of those were relaxed by a learned potential and then loosely by DFT, which in a few left the potential's cell as it was.", "In our tests the cohesive energies of 22 transition metals missed by 0.4 eV per atom on average, and a compound carries its elements' errors in proportion.", "A label such as La1 counts that element's sites, in the structure's order.", "The formation energy is relative to double hcp La, ω-Ti (lower in r²SCAN than its usual form) and O₂ molecules.", "In a wide-gap oxide of Ti, V, Nb, Ta, Mo or W, the gap in r²SCAN is typically 0 to 15% below the measured edge of absorption, by our tests."], "caution": "Some of these results are doubtful; see the notes after them.", "structure": {"cell": {"a": 6.61, "b": 6.681, "c": 13.215, "alpha": 98.2, "beta": 106.59, "gamma": 95.75}, "sites": [["La", "2i", 0.1134, 0.1314, 0.4108], ["La", "2i", 0.2392, 0.4113, 0.6923], ["La", "2i", 0.2099, 0.396, 0.1767], ["La", "2i", 0.3754, 0.7203, 0.9631], ["Ti", "2i", 0.0468, 0.1607, 0.888], ["Ti", "2i", 0.3188, 0.6389, 0.4418], ["Ti", "2i", 0.505, 0.9822, 0.7021], ["O", "2i", 0.0385, 0.7621, 0.9965], ["O", "2i", 0.0926, 0.4039, 0.8445], ["O", "2i", 0.1031, 0.4291, 0.3377], ["O", "2i", 0.094, 0.7804, 0.4552], ["O", "2i", 0.1673, 0.0225, 0.2211], ["O", "2i", 0.2381, 0.0565, 0.6832], ["O", "2i", 0.4513, 0.5454, 0.1058], ["O", "2i", 0.342, 0.441, 0.5333], ["O", "2i", 0.2976, 0.0696, 0.9363], ["O", "2i", 0.3949, 0.7249, 0.3204], ["O", "2i", 0.455, 0.7601, 0.7703], ["O", "2i", 0.494, 0.1438, 0.4256]], "relaxed_in": "r²SCAN", "before_relaxation": {"source": "a guess, made by putting other elements into a known structure and scaling its cell", "space_group": "P-1", "cell": {"a": 6.353, "b": 6.531, "c": 13.042, "alpha": 99.42, "beta": 99.73, "gamma": 98.61}, "sites": [["La", "2i", 0.1149, 0.1368, 0.4068], ["La", "2i", 0.1946, 0.3856, 0.6824], ["La", "2i", 0.2014, 0.3841, 0.1839], ["La", "2i", 0.365, 0.691, 0.9479], ["Ti", "2i", 0.1038, 0.1529, 0.9125], ["Ti", "2i", 0.3459, 0.6608, 0.4439], ["Ti", "2i", 0.4893, 0.9853, 0.7398], ["O", "2i", 0.0692, 0.826, 0.9635], ["O", "2i", 0.0783, 0.4076, 0.8405], ["O", "2i", 0.0839, 0.4214, 0.3407], ["O", "2i", 0.0967, 0.8171, 0.4602], ["O", "2i", 0.1767, 0.0292, 0.2018], ["O", "2i", 0.1891, 0.047, 0.6962], ["O", "2i", 0.315, 0.4239, 0.0386], ["O", "2i", 0.3214, 0.4246, 0.5358], ["O", "2i", 0.4132, 0.0895, 0.9047], ["O", "2i", 0.4155, 0.6929, 0.2947], ["O", "2i", 0.4246, 0.6865, 0.7775], ["O", "2i", 0.4724, 0.1259, 0.4103]]}}, "values": {"formation_energy_eV_per_atom": -3.555, "energy_above_hull_meV_per_atom": 101, "cohesive_energy_eV_per_atom": 6.92, "band_gap_eV": 3.64, "gap_is_direct": false, "least_direct_gap_eV": 3.74, "density_g_per_cm3": 5.41, "volume_Å3_per_atom": 14.41, "magnetic_order": "none", "dimensions_of_bonding": 3, "is_polar": false, "nearest_neighbours_Å": {"Ti–O": 1.78, "La–O": 2.29}, "neighbours": {"La1, La3 and La4": "7 O at 2.29 to 2.79 Å", "La2": "8 O at 2.36 to 2.82 Å", "Ti1": "4 O (2 at 1.80, 1 at 1.82 and 1 at 1.89 Å) [TiO₄ tetrahedron, angles 102 to 116°]", "Ti2": "6 O at 1.88 to 2.30 Å", "Ti3": "5 O at 1.78 to 2.12 Å [TiO₅ square pyramid]", "O1, O6 and O9": "1 Ti at 1.80 to 1.84 Å and 2 La at 2.36 to 2.49 Å", "O2, O3, O4 and O11": "1 Ti at 1.82 to 1.95 Å and 3 La at 2.33 to 2.79 Å", "O5": "2 Ti at 1.89 and 2.12 Å (134° apart) and 2 La at 2.64 and 2.65 Å", "O7": "4 La (3 at 2.29 to 2.42 and 1 at 2.82 Å)", "O8": "2 Ti at 1.90 and 2.30 Å and 2 La at 2.41 and 2.49 Å", "O10": "2 Ti at 1.96 and 2.09 Å (130° apart) and 2 La at 2.62 and 2.71 Å", "O12": "2 Ti at 1.78 and 2.09 Å (142° apart) and 1 La at 2.46 Å"}, "shortest_distances_of_other_pairs_Å": {"Ti–Ti": 3.34, "La–Ti": 3.37, "La–La": 3.57}, "lowest_mixture_of_other_formulas": [{"formula": "La2Ti2O7", "space_group": "P2_1", "share_of_atoms": 0.579, "formation_energy_eV_per_atom": -3.639, "structure_is_from": "the Materials Project"}, {"formula": "La2TiO5", "space_group": "Pnma", "share_of_atoms": 0.421, "formation_energy_eV_per_atom": -3.678, "structure_is_from": "the Materials Project"}], "energy_above_that_mixture_meV_per_atom": 101}, "measured": ["Measured on La4Ti3O12 (R-3): band gap 3.95 eV (powder, diffuse reflectance onset).", "Measured on La4Ti3O12 (R-3): optical gap 3.9 eV (at an unstated temperature, from a diffuse-reflectance Tauc plot, on a powder).", "Measured on La4Ti3O12 (R-3): volume 12.33 Å³/atom (diffraction)."], "notes_on_the_results": {"notes": ["DFT reaches this structure both by itself and after a learned potential has taken the relaxation's first steps. No distortion of lower symmetry was looked for, except any that an order of spins or orbitals brings, so the crystal may be unstable against one.", "The crystal's relaxation moved far from the starting structure.", "Through its 7 to 8 O, each La shares faces with 0 to 2 La, edges with 3 to 4 La and 0 to 3 Ti, and corners with 1 to 2 La and 3 to 5 Ti. Through its 4 O, Ti1 shares corners with 9 La and 1 Ti (Ti–O–Ti 134°). Through its 6 O, Ti2 shares edges with 5 La and 1 Ti, and corners with 3 La and 2 Ti (Ti–O–Ti 130 to 142°). Through its 5 O, Ti3 shares edges with 3 La, and corners with 4 La and 3 Ti (Ti–O–Ti 130 to 142°).", "Another structure of this formula, a measured one (COD 1526720) in space group R-3, lies 92 meV per atom below the crystal. That structure has a formation energy of −3.647 eV per atom and 12.3 Å³ per atom, and is listed with 19 atoms in its primitive cell. On its own mesh of k-points, that structure's gap is 3.4 eV in r²SCAN.", "No moments survive from a start with parallel spins.", "The band gap is indirect, from the zone-boundary point k = (−0.5, 0.5, 0.5) to Γ. The least direct gap lies at the zone-boundary point k = (0, 0.5, 0). Here k is in the reciprocal axes of the conventional cell."]}, "run_times": {"relaxation_and_ground_state": ["The learned potential PET-MAD, first guess at the structure, which DFT may not use (38 atoms): 15 s on 4 vCPUs (AMD EPYC).", "r²SCAN single point, 3 runs (38 atoms): from 18 s (24 k-points, spin-polarised) to 25 s (90 k-points) on 16 vCPUs (AMD EPYC), summing to 65 s.", "r²SCAN relaxation, 3 runs (38 atoms): from 12 s (18 k-points, 2 steps) to 28 s (18 k-points, 12 steps) on 16 vCPUs (AMD EPYC), summing to 65 s.", "r²SCAN single point with band energies, 2 runs (38 atoms, 24 k-points): 27 s (bands at 53 k-points) and 48 s (bands at 103 k-points) on 16 vCPUs (AMD EPYC).", "Together these used 56 vCPU-minutes."]}}